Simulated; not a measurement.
{"formula": "Na4BaPd3F12", "space_group": "Im-3", "property": "band gap", "method": {"name": "HSE06, without phonons or spin–orbit coupling, but for the values that name the coupling", "program": "dft", "known_error": "We have no test on such crystals, and in our tests on nine compounds of Pd, Pt or Ir without moments, none an oxide, fluoride or chloride, HSE06 missed the measured gap by 0.3 eV on average, either way."}, "notes": ["If this gap lies between the filled and the empty d levels of Pd, excitations within that shell can absorb light far below it."], "structure": {"cell": {"a": 8.165}, "sites": [["Na", "8c", 0.25, 0.25, 0.25], ["Ba", "2a", 0, 0, 0], ["Pd", "6b", 0, 0.5, 0.5], ["F", "24g", 0, 0.1582, 0.3137]], "relaxed_in": "r²SCAN", "starting_structure": "a calculated one from the Alexandria database"}, "values": {"band_gap_eV": 3.81, "gap_type": "direct", "valence_top_at": "Γ", "conduction_bottom_at": "Γ", "least_direct_gap_eV": 3.81, "band_gap_with_spin_orbit_eV": 3.77}, "ground_state": {"method": "r²SCAN", "program": "dft", "energy_above_hull_meV_per_atom": 12, "band_gap_eV": 1.92, "magnetic_order": "none"}, "notes_on_the_results": {"notes": ["The conduction bands are as low at N, to within 0.01 eV.", "The gap with spin–orbit coupling is HSE06's, less the 0.04 eV that the coupling takes from the gap in r²SCAN on this structure."]}, "run_times": {"this_property": ["HSE06 single point (20 atoms, 32 k-points): 22 s on 16 vCPUs (Intel Xeon).", "r²SCAN+SOC single point with band energies (20 atoms, 32 k-points, with a search for the band edges over many further k-points): 18 s on 16 vCPUs (Intel Xeon).", "Together these used 11 vCPU-minutes.", "Of these, the runs added for a study of the band edges with spin–orbit coupling (methods run: r²SCAN+SOC) used 4.8 vCPU-minutes.", "A calculation may also rest on runs that weren't added for it."]}}